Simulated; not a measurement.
{"formula": "LaMoO4", "space_group": "Cmcm", "property": "Bader charges", "method": {"name": "r²SCAN+U (U = 2.7 eV on Mo), with Bader's analysis of the density", "program": "our DFT code", "known_error": "In our tests on over 100 crystals, our DFT code's and VASP's mean charges of an element differed by 0.01 e in the median, and by about 0.3 e at most, in perchlorates, where our DFT code's match a calculation with all the electrons."}, "notes": ["Sites are numbered by element in the order of the structure's list, and are given only where an element's atoms differ by 0.05 e or more.", "A Bader charge is not an oxidation state: in a salt it's usually smaller, and in an alloy it also counts how the atoms share the space.", "Our own script averages the atoms' charges, and gives any maximum of the density on a bond between two like atoms of a non-metal or metalloid to those atoms.", "The remaining notes are on the crystal's structure and ground state.", "The gap in r²SCAN+U may be too narrow, but a U on Mo or W can also open a gap in a crystal that is really a metal.", "r²SCAN+U can choose the wrong magnetic order, or give one to a crystal that really has none.", "A U can give moments to a compound with one d electron that really has none, as it does the metal SrVO₃, and VO₂, whose ions really pair."], "caution": "The crystal's structure or ground state is in some doubt; see the notes after the results.", "values": {"mean_charges_e": {"La": 2.23, "Mo": 2.57, "O": -1.2}, "charges_of_unlike_sites_e": {"O1": -1.14, "O2": -1.25, "O3": -1.21}, "mean_basin_volumes_Å3": {"La": 18.2, "Mo": 11.2, "O": 15.5}}, "structure": {"cell": {"a": 3.953, "b": 10.797, "c": 8.573}, "sites": [["La", "4a", 0, 0, 0], ["Mo", "4c", 0, 0.2988, 0.25], ["O", "4c", 0, 0.134, 0.25], ["O", "4c", 0, 0.8479, 0.25], ["O", "8f", 0, 0.3808, 0.0564]], "relaxed_in": "r²SCAN+U (U = 2.7 eV on Mo)", "starting_structure": "a calculated one from the Alexandria database"}, "ground_state": {"method": "r²SCAN+U", "program": "our DFT code", "energy_above_hull_meV_per_atom": 54, "magnetic_order": "antiferromagnetic"}, "notes_on_the_results": {"notes": ["The remaining notes are on the crystal's structure and ground state.", "The crystal's relaxation began in space group P2_1/c with 24 atoms in the primitive cell, and ended within 0.03 Å of the higher symmetry of space group Cmcm.", "Another structure of this formula, one from Alexandria in space group C2/c, lies 44 meV per atom below the crystal."]}, "run_times": {"this_property": ["Our DFT code, r²SCAN+U single point with Bader charges (24 atoms, 120 k-points, spin-polarised): 75 s on 16 vCPUs (AMD EPYC)."]}}